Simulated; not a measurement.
{"formula": "ZnSiP2", "space_group": "I-42d", "property": "the electronic and static permittivities, Born charges and optical vibrations at Γ", "method": {"name": "the dielectric response, starting from the crystal as relaxed in revPBE+D3", "program": "our DFT code", "run_in": "revPBE+D3", "as_run": ["Our DFT code calculated the response to a field and the vibrations at Γ by perturbation theory in revPBE+D3, for the relaxed crystal. The k-mesh may be coarse for the vibrations. It wasn't refined further, since a small error in their forces would change the static permittivity by under 4%."], "by_quantity": ["birefringence: revPBE+D3, of the electrons alone, at long wavelengths; in size", "refractive index: revPBE+D3, of the electrons alone, at long wavelengths"], "in_general": "Perturbation theory gives the electronic permittivity and, except in most magnets, the Born charges. Where it can't take the ground state's functional, another stands in. Harmonic vibrations give the ions' part. Against measurements, r²SCAN's electronic permittivity was typically 5% off (HSE06's 2%), at worst 31% high or 66% low, and the top frequency 3%. Across 120 crystals, r²SCAN's static permittivity was typically 4% off below 20, and 21% above. Our DFT code gives the electrons' response and force constants. A repeat uses VASP. Our own scripts take slopes where runs give only forces or Berry phases, impose symmetry and sum rules, find the modes, and apply Gonze and Lee's formulas.", "caveats": ["In our tests r²SCAN's ε∞ was 7% above measurement in GaAs, but 29% in Cu₂O, whose band edge has d states."]}, "notes": ["Our DFT code calculated the response to a field and the vibrations at Γ by perturbation theory in revPBE+D3, for the relaxed crystal. The k-mesh may be coarse for the vibrations. It wasn't refined further, since a small error in their forces would change the static permittivity by under 4%."], "caution": "Some of these results are doubtful; see the notes after them.", "values": {"electronic_permittivity": 10.32, "static_permittivity": 11.9, "refractive_index": 3.212, "birefringence": 0.013, "lowest_optical_vibration_at_Γ_in_cm⁻¹": 95, "highest_vibration_at_Γ_without_the_longitudinal_shift_in_cm⁻¹": 509, "highest_vibration_at_Γ_with_the_longitudinal_shift_in_cm⁻¹": 528}, "structure": {"cell": {"a": 5.321, "c": 10.339}, "sites": [["Zn", "4a", 0, 0, 0], ["Si", "4b", 0, 0, 0.5], ["P", "8d", 0.266, 0.25, 0.125]], "relaxed_in": "revPBE+D3", "starting_structure": "a calculated one from the Open Quantum Materials Database"}, "notes_on_the_results": {"notes": ["Electronic permittivity ε∞, with the ions held: 10.29 in the plane of a and b and 10.37 along c, with a mean of 10.32. Well below the gap and above the vibrations, the mean gives a refractive index of 3.212, and the birefringence is 0.013, with the higher index for a field along c. In revPBE+D3, whose gaps are usually too narrow, the least direct gap is only 1.27 eV, so the index and the figures that follow from it may be too large. In our tests r²SCAN's ε∞ was 7% above measurement in GaAs, but 29% in Cu₂O, whose band edge has d states.", "Born charges in e, as means over directions: Zn +1.54, Si +2.18, P −1.86 (principal values −2.08, −1.81 and −1.70).", "Static permittivity, with the ions free and the cell held: 11.8 in the plane of a and b and 11.9 along c, with a mean of 11.9. Of the 1.56 that the ions add to the mean, 0.47 comes from the vibration at 507 cm⁻¹ (kinetic energy 54% Si and 46% P), 0.27 from that at 357 cm⁻¹ (79% P and 18% Zn) and 0.25 from that at 509 cm⁻¹ (53% P and 47% Si). The lowest vibration that adds 0.1 or more is at 268 cm⁻¹ (37% Zn, 34% P and 29% Si), and adds 0.13. The polar vibrations' mean frequency, weighted by what each adds and taken over inverse squares, is 364 cm⁻¹.", "Optical vibrations at Γ, without the longitudinal shift, in cm⁻¹: 95* (×2), 131, 143*, 180* (×2), 268* (×2), 335, 336, 344* (×2), 349, 357*, 399, 479* (×2), 485, 507* (×2), 509*. Those marked * are infrared-active. The lowest one's kinetic energy is 70% Zn and 25% P, and the highest one's 53% P and 47% Si. With the field that a long polar wave brings, the highest frequency in any direction is 528 cm⁻¹."], "on_the_method": {"caveats": ["In revPBE+D3, whose gaps are usually too narrow, the least direct gap is only 1.27 eV, so the index and the figures that follow from it may be too large."]}}, "run_times": {"this_calculation": ["Our DFT code, revPBE+D3 DFPT Γ-point phonons, permittivity and Born charges with their ground state (8 atoms, 147 k-points, 256-point k-mesh for the field's response in a reduced basis): 53 s on 16 vCPUs (AMD EPYC)."]}}